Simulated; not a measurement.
{"formula": "EuPd2Al3", "space_group": "P6/mmm", "property": "plasma frequency and Fermi velocity", "method": {"name": "r²SCAN", "program": "The DFT code and BoltzTraP2 26.3.1", "known_error": "In our tests on 28 metals, its plasma frequencies missed the measured ones by 13% in the median and were mostly too high, most of all in the magnets Fe and FeSn, at 1.7 and 2.6 times the measured."}, "notes": ["BoltzTraP2 interpolated the bands from 6468 irreducible k-points. The sums over the Fermi surface are at 300 K, without spin–orbit coupling. The plasma frequency is Drude's, unscreened. All electrons are taken to have one mean free path λ, which isn't calculated. Correlations that make electrons heavier are left out.", "These are the figures of the magnetic order that is given, and can change much with that order.", "The remaining notes are on the crystal's structure and ground state.", "r²SCAN puts Eu's filled 4f levels too high, which narrows the gap of a compound of divalent Eu or closes it, and its volume can be 5% too small.", "r²SCAN can choose the wrong magnetic order in a metal."], "caution": "The crystal's structure or ground state is in some doubt; see the notes after the results.", "values": {"plasma_frequency_eV": 3.87, "rms_fermi_velocity_1e5_m_per_s": 3.87, "resistivity_times_mean_free_path_1e-16_ohm_m2": 15.8, "lowest_plasma_frequency_eV": 3.47, "highest_plasma_frequency_eV": 4.56, "resistivity_times_mean_free_path_along_best_axis_1e-16_ohm_m2": 12.2, "resistivity_times_mean_free_path_along_worst_axis_1e-16_ohm_m2": 18.5, "spin_polarisation_of_current_percent": -32}, "structure": {"cell": {"a": 9.443, "c": 4.262}, "sites": [["Eu", "1a", 0, 0, 0], ["Eu", "2d", "1/3", "2/3", 0.5], ["Pd", "6l", 0.1844, 0.3688, 0], ["Al", "3f", 0.5, 0, 0], ["Al", "6k", 0.3029, 0, 0.5]], "relaxed_in": "r²SCAN", "starting_structure": "a measured one from the Crystallography Open Database"}, "ground_state": {"method": "r²SCAN", "program": "dft", "energy_above_hull_meV_per_atom": 0, "magnetic_order": "ferromagnetic", "kind_of_order_is_decided_in_this_method": false}, "notes_on_the_results": {"notes": ["The plasma frequency is 3.47 eV in the ab plane and 4.56 along c, with a root mean square of 3.87.", "The resistivity times λ is 18.5 × 10⁻¹⁶ Ω m² in the ab plane and 12.2 along c, with a harmonic mean of 15.8.", "The mean plasma frequency is 2.25 eV for the majority spin and 3.15 eV for the minority spin, which add in squares. In these sums the two spins have 0.50 and 0.20 states per eV and atom, with root-mean-square velocities of 2.67 and 5.86 × 10⁵ m/s. With one relaxation time, the current's spin polarisation is 32%, in favour of the minority spin.", "The remaining notes are on the crystal's structure and ground state.", "The magnetic order is undecided, since the lowest states are too close to rank with confidence."]}, "run_times": {"this_property": ["r²SCAN single point with band energies, 44 runs (18 atoms, 324 k-points, spin-polarised): from 21 s (bands at 30 k-points) to 1.7 min (bands at 320 k-points) on 16 vCPUs (AMD EPYC), summing to 46 min.", "BoltzTraP2, band interpolation and Boltzmann transport, 6 runs (18 atoms, 37 bands): from 17 s (30 irreducible k-points) to 75 s (2,480 irreducible k-points) on 4 vCPUs, summing to 3.4 min.", "BoltzTraP2, band interpolation and Boltzmann transport (18 atoms, 37 bands, 6,468 irreducible k-points): 6.7 min on 32 vCPUs (AMD EPYC).", "Together these used 16 vCPU-hours."]}}